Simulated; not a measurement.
{"formula": "TlReOBr4", "space_group": "C2/m", "property": "electric field gradients and quadrupole couplings", "method": {"name": "r²SCAN+rVV10", "program": "dft", "known_error": "In our tests on 74 crystals, none a known magnet or with a U, 83 quadrupole couplings lay typically 10% from the measured ones, but small ones can be far off, and in four salts with nearly degenerate d orbitals Fe's Mössbauer splittings were mostly 1.6 to 3 times too large."}, "notes": ["The gradients are for atoms at rest. Vzz is the tensor's principal value of largest size. A coupling is the size of eQVzz/h, for the isotope's tabulated quadrupole moment Q (Stone, IAEA, INDC(NDS)-0833, 2021). A site's number counts its element's sites in the structure's order. The gradients are calculated with harder PAW data than usual, which can change the gradients at elements other than Re by about a tenth.", "Spin–orbit coupling is left out, which can move the gradients at and beside Tl and Re. In our tests it moved some heavy elements' by next to nothing, and Bi's in Bi₂Se₃ by over half.", "The gradients are those of the magnetic state, whose order, uneven filling of the orbitals or slight distortion can give a site a gradient or an asymmetry that the structure's symmetry forbids. Where it makes a site's atoms differ, the largest is given. An NQR line leaves out the hyperfine field of that order, which would split it.", "The remaining notes are on the crystal's structure and ground state.", "A non-collinear magnetic order, of which none was calculated, may be lower.", "Without a U, r²SCAN+rVV10 can turn an insulating oxide or halide with moments into a metal.", "The magnetic orders were compared without spin–orbit coupling, which is strong on Re, and can change which is lowest.", "r²SCAN+rVV10 can give a metal moments that are too large, or that the real one lacks, and can choose the wrong order."], "caution": "Some of these results are doubtful; see the notes after them.", "values": {"sites": {"Tl": {"Vzz_1e21_V_per_m2": -3.77, "asymmetry": 0.98}, "Re": {"Vzz_1e21_V_per_m2": -37.6, "asymmetry": 0.13, "Vzz_axis": "along b (towards a neighbouring O)", "isotope": "187Re", "quadrupole_coupling_size_MHz": 1763, "highest_NQR_line_MHz": 527}, "O": {"Vzz_1e21_V_per_m2": 1.64, "asymmetry": 0.07, "isotope": "17O", "quadrupole_coupling_size_MHz": 1.01, "highest_NQR_line_MHz": 0.304}, "Br1": {"Vzz_1e21_V_per_m2": 32.1, "asymmetry": 0.17, "isotope": "79Br", "quadrupole_coupling_size_MHz": 240, "highest_NQR_line_MHz": 120}, "Br2": {"Vzz_1e21_V_per_m2": 30.5, "asymmetry": 0.2, "isotope": "79Br", "quadrupole_coupling_size_MHz": 228, "highest_NQR_line_MHz": 115}}}, "structure": {"cell": {"a": 13.034, "b": 3.751, "c": 7.758, "beta": 108.13}, "sites": [["Tl", "2a", 0, 0, 0], ["Re", "2d", 0, 0.5, 0.5], ["O", "2c", 0, 0, 0.5], ["Br", "4i", 0.3533, 0, 0.1988], ["Br", "4i", 0.3602, 0, 0.659]], "relaxed_in": "r²SCAN+rVV10", "starting_structure": "a calculated one, made by putting other elements into a structure from the Materials Project or the Crystallography Open Database and relaxing it with the learned potential PET-OMat"}, "ground_state": {"method": "r²SCAN+rVV10", "program": "dft", "energy_above_hull_meV_per_atom": 11, "magnetic_order": "antiferromagnetic"}, "notes_on_the_results": {"notes": ["By Löwdin's projections, Re's d orbitals hold 5.17 electrons, and dxy + dx²−y² − (dxz + dyz)/2 − dz² is +0.43, with z along the axis of Vzz. These counts move charge from anions to cations, so they compare only between sites with like neighbours, and to about 0.03 electron. A positive imbalance makes Vzz more positive, but uneven p orbitals, which aren't counted, often outweigh it.", "At Tl, O, Br1 and Br2, a coarser mesh of k-points may change the gradient by up to a quarter, or by 0.04 × 10²¹ V/m² where it is small.", "Where the asymmetry is near 1, Vzz's sign and axis say little."]}, "run_times": {"this_property": ["r²SCAN+rVV10 single point with electric field gradients, 2 runs (14 atoms, spin-polarised, 800 eV cutoff): 6.5 min (300 k-points) and 14 min (500 k-points) on 16 vCPUs (Intel Xeon).", "r²SCAN+rVV10 single point (14 atoms, 300 k-points, spin-polarised): 83 s on 16 vCPUs (Intel Xeon).", "Together these used 5.9 vCPU-hours."]}}